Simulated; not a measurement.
{"series": "a molecule that takes the H off one passivated site (at H159, a dangling bond on Ga, backed by three N) in a stack of Al₂O₃ on Al₀.₂₅Ga₀.₇₅N(0001), by the molecule", "what_changes": "the molecule", "about": "These values are gathered from the members' own records, and the series may have further members that aren't given here. A pair of members is compared in the methods that have both. The methods disagree on it if two put it in opposite orders, each by more than any stated margin, and it's otherwise too close to tell if one is within that margin. Signs are counted likewise. A percentage is null where the mean size is within the margin. Agreement between methods doesn't show that they're right.", "quantities": [{"quantity": "the barrier from the start, in eV", "methods_and_checks": [{"for": ["HF"], "about": "Plane-wave PAW DFT, with waves that fade out about a cutoff of 510 eV and end at 561, the one k-point (¼, ¼, ¼) and 0.01 eV of Gaussian smearing. A learned potential proposed each route, and r²SCAN and HSE06 each relaxed its ends and its elastic band, unless a member's note says otherwise. The other hybrids are single points on HSE06's path, and the other functionals on r²SCAN's. Each member has its own lowest route, so the partner atoms can differ, as well as what the series changes. A route has a start and an end. Each is this route's own local minimum, with the reactants or the products side by side, and their lowest form can lie well under it. A site alone was relaxed once from the clean stack's structure, with no search for lower forms. Against 10 measured activation energies of H₂'s reaction with dangling bonds and of the H's loss, with zero-point terms, HSE06 was 0.35 eV off on average (16% of their size). That missed our marks, but beat predicting no change between like cases. The others' mean misses were: HISS 0.36 eV (17%), r²SCAN 0.39 eV (18%). At the Si and Ge of a channel, its barriers counted from H₂ in the gas were on average 0.33 eV too low (21%), and its energies to free an H atom 0.48 eV too high (18%). Some of the measured barriers count from H₂ dissolved in the oxide, which could move that first error by 0.1 eV (6%) either way. Those are all in Si, SiGe, SiC or SiO₂, and no other material's, passivant's or step's energy was checked. On Al₂O₃ on Al₀.₂₅Ga₀.₇₅N(0001): The disorder of so small a cell leaves a built-in field of about 0.6 V/nm in the film, in HSE06, which shifts its levels with depth. The Al₂O₃ has partly ordered, following the crystal, with its O in five planes, so it is no true glass, though its band edges are taken as the glass's."}, {"for": ["H₂", "H₂O", "NH₃"], "about": "Plane-wave PAW DFT, with waves that fade out about a cutoff of 510 eV and end at 561, the one k-point (¼, ¼, ¼) and 0.01 eV of Gaussian smearing. A learned potential proposed each route, and r²SCAN and HSE06 each relaxed its ends and its elastic band, unless a member's note says otherwise. The other hybrids are single points on HSE06's path, and the other functionals on r²SCAN's. Each member has its own lowest route, so the partner atoms can differ, as well as what the series changes. A route has a start and an end. Each is this route's own local minimum, with the reactants or the products side by side, and their lowest form can lie well under it. Against 10 measured activation energies of H₂'s reaction with dangling bonds and of the H's loss, with zero-point terms, HSE06 was 0.35 eV off on average (16% of their size). That missed our marks, but beat predicting no change between like cases. The others' mean misses were: HISS 0.36 eV (17%), r²SCAN 0.39 eV (18%). At the Si and Ge of a channel, its barriers counted from H₂ in the gas were on average 0.33 eV too low (21%), and its energies to free an H atom 0.48 eV too high (18%). Some of the measured barriers count from H₂ dissolved in the oxide, which could move that first error by 0.1 eV (6%) either way. Those are all in Si, SiGe, SiC or SiO₂, and no other material's, passivant's or step's energy was checked. On Al₂O₃ on Al₀.₂₅Ga₀.₇₅N(0001): The disorder of so small a cell leaves a built-in field of about 0.6 V/nm in the film, in HSE06, which shifts its levels with depth. The Al₂O₃ has partly ordered, following the crystal, with its O in five planes, so it is no true glass, though its band edges are taken as the glass's."}], "members": [{"member": "HF", "note": "In HSE06 and r²SCAN the program warned that an end may lie above its minimum, which would make the barrier from it too low. In r²SCAN another route's end, with the products placed otherwise, lies 0.47 eV under this one's, so the barrier from there is that much higher.", "HSE06": 0.33, "HISS": 0.33, "r²SCAN": 0.25, "r²SCAN+rVV10": 0.25, "RPBE": 0.26}, {"member": "H₂", "HSE06": 1.13, "HISS": 1.26, "r²SCAN": 1.11, "r²SCAN+rVV10": 1.1, "RPBE": 1.07}, {"member": "H₂O", "note": "In r²SCAN another route's end, with the products placed otherwise, lies 0.42 eV under this one's, so the barrier from there is that much higher.", "HSE06": 0.82, "HISS": 0.84, "r²SCAN": 0.77, "r²SCAN+rVV10": 0.77, "RPBE": 0.92}, {"member": "NH₃", "note": "In HSE06 and r²SCAN the program warned that an end may lie above its minimum, which would make the barrier from it too low. In HSE06 the path dips at least 0.06 eV under its start on that side of the top, so the barrier from that dip is higher.", "HSE06": 0.71, "HISS": 0.68, "r²SCAN": 0.75, "r²SCAN+rVV10": 0.75, "RPBE": 0.9}], "agreement": {"margin": 0.05, "all methods": {"on_each_member's_sign": {"agree": 4, "disagree": 0}, "on_each_pair's_order": {"agree": 5, "disagree": 0, "too_close_to_tell": 1}}, "HISS against HSE06": {"on_each_member's_sign": {"agree": 4, "disagree": 0}, "on_each_pair's_order": {"agree": 6, "disagree": 0}, "mean_difference": 0.03, "mean_absolute_difference_as_percent_of_the_mean_size": 6.0, "mean_absolute_difference_in_changes_between_members_as_percent_of_their_mean_size": 19.9}, "r²SCAN against HSE06": {"on_each_member's_sign": {"agree": 4, "disagree": 0}, "on_each_pair's_order": {"agree": 5, "disagree": 0, "too_close_to_tell": 1}, "mean_difference": -0.0275, "mean_absolute_difference_as_percent_of_the_mean_size": 6.4, "mean_absolute_difference_in_changes_between_members_as_percent_of_their_mean_size": 15.5}, "r²SCAN+rVV10 against HSE06": {"on_each_member's_sign": {"agree": 4, "disagree": 0}, "on_each_pair's_order": {"agree": 5, "disagree": 0, "too_close_to_tell": 1}, "mean_difference": -0.03, "mean_absolute_difference_as_percent_of_the_mean_size": 6.7, "mean_absolute_difference_in_changes_between_members_as_percent_of_their_mean_size": 15.1}, "RPBE against HSE06": {"on_each_member's_sign": {"agree": 4, "disagree": 0}, "on_each_pair's_order": {"agree": 5, "disagree": 0, "too_close_to_tell": 1}, "mean_difference": 0.04, "mean_absolute_difference_as_percent_of_the_mean_size": 14.0, "mean_absolute_difference_in_changes_between_members_as_percent_of_their_mean_size": 37.5}}}, {"quantity": "the reverse barrier, in eV", "methods_and_checks": [{"for": ["HF"], "about": "Plane-wave PAW DFT, with waves that fade out about a cutoff of 510 eV and end at 561, the one k-point (¼, ¼, ¼) and 0.01 eV of Gaussian smearing. A learned potential proposed each route, and r²SCAN and HSE06 each relaxed its ends and its elastic band, unless a member's note says otherwise. The other hybrids are single points on HSE06's path, and the other functionals on r²SCAN's. Each member has its own lowest route, so the partner atoms can differ, as well as what the series changes. A route has a start and an end. Each is this route's own local minimum, with the reactants or the products side by side, and their lowest form can lie well under it. A site alone was relaxed once from the clean stack's structure, with no search for lower forms. Against 10 measured activation energies of H₂'s reaction with dangling bonds and of the H's loss, with zero-point terms, HSE06 was 0.35 eV off on average (16% of their size). That missed our marks, but beat predicting no change between like cases. The others' mean misses were: HISS 0.36 eV (17%), r²SCAN 0.39 eV (18%). At the Si and Ge of a channel, its barriers counted from H₂ in the gas were on average 0.33 eV too low (21%), and its energies to free an H atom 0.48 eV too high (18%). Some of the measured barriers count from H₂ dissolved in the oxide, which could move that first error by 0.1 eV (6%) either way. Those are all in Si, SiGe, SiC or SiO₂, and no other material's, passivant's or step's energy was checked. On Al₂O₃ on Al₀.₂₅Ga₀.₇₅N(0001): The disorder of so small a cell leaves a built-in field of about 0.6 V/nm in the film, in HSE06, which shifts its levels with depth. The Al₂O₃ has partly ordered, following the crystal, with its O in five planes, so it is no true glass, though its band edges are taken as the glass's."}, {"for": ["H₂", "H₂O", "NH₃"], "about": "Plane-wave PAW DFT, with waves that fade out about a cutoff of 510 eV and end at 561, the one k-point (¼, ¼, ¼) and 0.01 eV of Gaussian smearing. A learned potential proposed each route, and r²SCAN and HSE06 each relaxed its ends and its elastic band, unless a member's note says otherwise. The other hybrids are single points on HSE06's path, and the other functionals on r²SCAN's. Each member has its own lowest route, so the partner atoms can differ, as well as what the series changes. A route has a start and an end. Each is this route's own local minimum, with the reactants or the products side by side, and their lowest form can lie well under it. Against 10 measured activation energies of H₂'s reaction with dangling bonds and of the H's loss, with zero-point terms, HSE06 was 0.35 eV off on average (16% of their size). That missed our marks, but beat predicting no change between like cases. The others' mean misses were: HISS 0.36 eV (17%), r²SCAN 0.39 eV (18%). At the Si and Ge of a channel, its barriers counted from H₂ in the gas were on average 0.33 eV too low (21%), and its energies to free an H atom 0.48 eV too high (18%). Some of the measured barriers count from H₂ dissolved in the oxide, which could move that first error by 0.1 eV (6%) either way. Those are all in Si, SiGe, SiC or SiO₂, and no other material's, passivant's or step's energy was checked. On Al₂O₃ on Al₀.₂₅Ga₀.₇₅N(0001): The disorder of so small a cell leaves a built-in field of about 0.6 V/nm in the film, in HSE06, which shifts its levels with depth. The Al₂O₃ has partly ordered, following the crystal, with its O in five planes, so it is no true glass, though its band edges are taken as the glass's."}], "members": [{"member": "HF", "note": "In HSE06 and r²SCAN the program warned that an end may lie above its minimum, which would make the barrier from it too low. In r²SCAN another route's end, with the products placed otherwise, lies 0.47 eV under this one's, so the barrier from there is that much higher.", "HSE06": 0.85, "HISS": 0.91, "r²SCAN": 0.84, "r²SCAN+rVV10": 0.83, "RPBE": 0.78}, {"member": "H₂", "HSE06": 1.47, "HISS": 1.61, "r²SCAN": 1.47, "r²SCAN+rVV10": 1.47, "RPBE": 1.48}, {"member": "H₂O", "note": "In r²SCAN another route's end, with the products placed otherwise, lies 0.42 eV under this one's, so the barrier from there is that much higher.", "HSE06": 0.82, "HISS": 0.94, "r²SCAN": 0.82, "r²SCAN+rVV10": 0.8, "RPBE": 0.77}, {"member": "NH₃", "note": "In HSE06 and r²SCAN the program warned that an end may lie above its minimum, which would make the barrier from it too low. In HSE06 the path dips at least 0.06 eV under its start on that side of the top, so the barrier from that dip is higher.", "HSE06": 0.64, "HISS": 0.7, "r²SCAN": 0.74, "r²SCAN+rVV10": 0.74, "RPBE": 0.75}], "agreement": {"margin": 0.05, "all methods": {"on_each_member's_sign": {"agree": 4, "disagree": 0}, "on_each_pair's_order": {"agree": 3, "disagree": 0, "too_close_to_tell": 3}}, "HISS against HSE06": {"on_each_member's_sign": {"agree": 4, "disagree": 0}, "on_each_pair's_order": {"agree": 5, "disagree": 0, "too_close_to_tell": 1}, "mean_difference": 0.095, "mean_absolute_difference_as_percent_of_the_mean_size": 10.1, "mean_absolute_difference_in_changes_between_members_as_percent_of_their_mean_size": 11.9}, "r²SCAN against HSE06": {"on_each_member's_sign": {"agree": 4, "disagree": 0}, "on_each_pair's_order": {"agree": 5, "disagree": 0, "too_close_to_tell": 1}, "mean_difference": 0.0225, "mean_absolute_difference_as_percent_of_the_mean_size": 2.9, "mean_absolute_difference_in_changes_between_members_as_percent_of_their_mean_size": 13.1}, "r²SCAN+rVV10 against HSE06": {"on_each_member's_sign": {"agree": 4, "disagree": 0}, "on_each_pair's_order": {"agree": 5, "disagree": 0, "too_close_to_tell": 1}, "mean_difference": 0.015, "mean_absolute_difference_as_percent_of_the_mean_size": 3.7, "mean_absolute_difference_in_changes_between_members_as_percent_of_their_mean_size": 15.1}, "RPBE against HSE06": {"on_each_member's_sign": {"agree": 4, "disagree": 0}, "on_each_pair's_order": {"agree": 3, "disagree": 0, "too_close_to_tell": 3}, "mean_difference": 0.0, "mean_absolute_difference_as_percent_of_the_mean_size": 6.3, "mean_absolute_difference_in_changes_between_members_as_percent_of_their_mean_size": 23.8}}}, {"quantity": "the reaction energy, in eV", "methods_and_checks": [{"for": ["HF"], "about": "Plane-wave PAW DFT, with waves that fade out about a cutoff of 510 eV and end at 561, the one k-point (¼, ¼, ¼) and 0.01 eV of Gaussian smearing. A learned potential proposed each route, and r²SCAN and HSE06 each relaxed its ends and its elastic band, unless a member's note says otherwise. The other hybrids are single points on HSE06's path, and the other functionals on r²SCAN's. Each member has its own lowest route, so the partner atoms can differ, as well as what the series changes. A route has a start and an end. Each is this route's own local minimum, with the reactants or the products side by side, and their lowest form can lie well under it. A site alone was relaxed once from the clean stack's structure, with no search for lower forms. Against 10 measured activation energies of H₂'s reaction with dangling bonds and of the H's loss, with zero-point terms, HSE06 was 0.35 eV off on average (16% of their size). That missed our marks, but beat predicting no change between like cases. The others' mean misses were: HISS 0.36 eV (17%), r²SCAN 0.39 eV (18%). At the Si and Ge of a channel, its barriers counted from H₂ in the gas were on average 0.33 eV too low (21%), and its energies to free an H atom 0.48 eV too high (18%). Some of the measured barriers count from H₂ dissolved in the oxide, which could move that first error by 0.1 eV (6%) either way. Those are all in Si, SiGe, SiC or SiO₂, and no other material's, passivant's or step's energy was checked. On Al₂O₃ on Al₀.₂₅Ga₀.₇₅N(0001): The disorder of so small a cell leaves a built-in field of about 0.6 V/nm in the film, in HSE06, which shifts its levels with depth. The Al₂O₃ has partly ordered, following the crystal, with its O in five planes, so it is no true glass, though its band edges are taken as the glass's."}, {"for": ["H₂", "H₂O", "NH₃"], "about": "Plane-wave PAW DFT, with waves that fade out about a cutoff of 510 eV and end at 561, the one k-point (¼, ¼, ¼) and 0.01 eV of Gaussian smearing. A learned potential proposed each route, and r²SCAN and HSE06 each relaxed its ends and its elastic band, unless a member's note says otherwise. The other hybrids are single points on HSE06's path, and the other functionals on r²SCAN's. Each member has its own lowest route, so the partner atoms can differ, as well as what the series changes. A route has a start and an end. Each is this route's own local minimum, with the reactants or the products side by side, and their lowest form can lie well under it. Against 10 measured activation energies of H₂'s reaction with dangling bonds and of the H's loss, with zero-point terms, HSE06 was 0.35 eV off on average (16% of their size). That missed our marks, but beat predicting no change between like cases. The others' mean misses were: HISS 0.36 eV (17%), r²SCAN 0.39 eV (18%). At the Si and Ge of a channel, its barriers counted from H₂ in the gas were on average 0.33 eV too low (21%), and its energies to free an H atom 0.48 eV too high (18%). Some of the measured barriers count from H₂ dissolved in the oxide, which could move that first error by 0.1 eV (6%) either way. Those are all in Si, SiGe, SiC or SiO₂, and no other material's, passivant's or step's energy was checked. On Al₂O₃ on Al₀.₂₅Ga₀.₇₅N(0001): The disorder of so small a cell leaves a built-in field of about 0.6 V/nm in the film, in HSE06, which shifts its levels with depth. The Al₂O₃ has partly ordered, following the crystal, with its O in five planes, so it is no true glass, though its band edges are taken as the glass's."}], "members": [{"member": "HF", "note": "In HSE06 and r²SCAN the program warned that an end may lie above its minimum, which would make the barrier from it too low. In r²SCAN another route's end, with the products placed otherwise, lies 0.47 eV under this one's, so the barrier from there is that much higher.", "HSE06": -0.52, "HISS": -0.58, "r²SCAN": -0.59, "r²SCAN+rVV10": -0.58, "RPBE": -0.52}, {"member": "H₂", "HSE06": -0.35, "HISS": -0.35, "r²SCAN": -0.36, "r²SCAN+rVV10": -0.37, "RPBE": -0.4}, {"member": "H₂O", "note": "In r²SCAN another route's end, with the products placed otherwise, lies 0.42 eV under this one's, so the barrier from there is that much higher.", "HSE06": 0.01, "HISS": -0.1, "r²SCAN": -0.05, "r²SCAN+rVV10": -0.03, "RPBE": 0.14}, {"member": "NH₃", "note": "In HSE06 and r²SCAN the program warned that an end may lie above its minimum, which would make the barrier from it too low. In HSE06 the path dips at least 0.06 eV under its start on that side of the top, so the barrier from that dip is higher.", "HSE06": 0.07, "HISS": -0.02, "r²SCAN": 0.01, "r²SCAN+rVV10": 0.01, "RPBE": 0.15}], "agreement": {"margin": 0.05, "all methods": {"on_each_member's_sign": {"agree": 2, "disagree": 1, "too_close_to_tell": 1}, "on_each_pair's_order": {"agree": 5, "disagree": 0, "too_close_to_tell": 1}}, "HISS against HSE06": {"on_each_member's_sign": {"agree": 2, "disagree": 0, "too_close_to_tell": 2}, "on_each_pair's_order": {"agree": 6, "disagree": 0}, "mean_difference": -0.065, "mean_absolute_difference_as_percent_of_the_mean_size": 27.4, "mean_absolute_difference_in_changes_between_members_as_percent_of_their_mean_size": 16.9}, "r²SCAN against HSE06": {"on_each_member's_sign": {"agree": 2, "disagree": 0, "too_close_to_tell": 2}, "on_each_pair's_order": {"agree": 6, "disagree": 0}, "mean_difference": -0.05, "mean_absolute_difference_as_percent_of_the_mean_size": 21.1, "mean_absolute_difference_in_changes_between_members_as_percent_of_their_mean_size": 8.5}, "r²SCAN+rVV10 against HSE06": {"on_each_member's_sign": {"agree": 2, "disagree": 0, "too_close_to_tell": 2}, "on_each_pair's_order": {"agree": 5, "disagree": 0, "too_close_to_tell": 1}, "mean_difference": -0.045, "mean_absolute_difference_as_percent_of_the_mean_size": 18.9, "mean_absolute_difference_in_changes_between_members_as_percent_of_their_mean_size": 6.6}, "RPBE against HSE06": {"on_each_member's_sign": {"agree": 3, "disagree": 0, "too_close_to_tell": 1}, "on_each_pair's_order": {"agree": 5, "disagree": 0, "too_close_to_tell": 1}, "mean_difference": 0.04, "mean_absolute_difference_as_percent_of_the_mean_size": 27.4, "mean_absolute_difference_in_changes_between_members_as_percent_of_their_mean_size": 29.1}}}, {"quantity": "the top's height over the separated reactants, with the site neutral, any molecule in the gas and any carrier at the band edge of Al₀.₂₅Ga₀.₇₅N, in eV", "methods_and_checks": [{"for": ["HF"], "about": "Plane-wave PAW DFT, with waves that fade out about a cutoff of 510 eV and end at 561, the one k-point (¼, ¼, ¼) and 0.01 eV of Gaussian smearing. A learned potential proposed each route, and r²SCAN and HSE06 each relaxed its ends and its elastic band, unless a member's note says otherwise. The other hybrids are single points on HSE06's path, and the other functionals on r²SCAN's. Each member has its own lowest route, so the partner atoms can differ, as well as what the series changes. A route has a start and an end. Each is this route's own local minimum, with the reactants or the products side by side, and their lowest form can lie well under it. A site alone was relaxed once from the clean stack's structure, with no search for lower forms. Against 10 measured activation energies of H₂'s reaction with dangling bonds and of the H's loss, with zero-point terms, HSE06 was 0.35 eV off on average (16% of their size). That missed our marks, but beat predicting no change between like cases. The others' mean misses were: HISS 0.36 eV (17%), r²SCAN 0.39 eV (18%). At the Si and Ge of a channel, its barriers counted from H₂ in the gas were on average 0.33 eV too low (21%), and its energies to free an H atom 0.48 eV too high (18%). Some of the measured barriers count from H₂ dissolved in the oxide, which could move that first error by 0.1 eV (6%) either way. Those are all in Si, SiGe, SiC or SiO₂, and no other material's, passivant's or step's energy was checked. On Al₂O₃ on Al₀.₂₅Ga₀.₇₅N(0001): The disorder of so small a cell leaves a built-in field of about 0.6 V/nm in the film, in HSE06, which shifts its levels with depth. The Al₂O₃ has partly ordered, following the crystal, with its O in five planes, so it is no true glass, though its band edges are taken as the glass's."}, {"for": ["H₂", "H₂O", "NH₃"], "about": "Plane-wave PAW DFT, with waves that fade out about a cutoff of 510 eV and end at 561, the one k-point (¼, ¼, ¼) and 0.01 eV of Gaussian smearing. A learned potential proposed each route, and r²SCAN and HSE06 each relaxed its ends and its elastic band, unless a member's note says otherwise. The other hybrids are single points on HSE06's path, and the other functionals on r²SCAN's. Each member has its own lowest route, so the partner atoms can differ, as well as what the series changes. A route has a start and an end. Each is this route's own local minimum, with the reactants or the products side by side, and their lowest form can lie well under it. Against 10 measured activation energies of H₂'s reaction with dangling bonds and of the H's loss, with zero-point terms, HSE06 was 0.35 eV off on average (16% of their size). That missed our marks, but beat predicting no change between like cases. The others' mean misses were: HISS 0.36 eV (17%), r²SCAN 0.39 eV (18%). At the Si and Ge of a channel, its barriers counted from H₂ in the gas were on average 0.33 eV too low (21%), and its energies to free an H atom 0.48 eV too high (18%). Some of the measured barriers count from H₂ dissolved in the oxide, which could move that first error by 0.1 eV (6%) either way. Those are all in Si, SiGe, SiC or SiO₂, and no other material's, passivant's or step's energy was checked. On Al₂O₃ on Al₀.₂₅Ga₀.₇₅N(0001): The disorder of so small a cell leaves a built-in field of about 0.6 V/nm in the film, in HSE06, which shifts its levels with depth. The Al₂O₃ has partly ordered, following the crystal, with its O in five planes, so it is no true glass, though its band edges are taken as the glass's."}], "members": [{"member": "HF", "note": "In HSE06 and r²SCAN the program warned that an end may lie above its minimum, which would make the barrier from it too low. In r²SCAN another route's end, with the products placed otherwise, lies 0.47 eV under this one's, so the barrier from there is that much higher.", "HSE06": 0.99, "HISS": 0.93, "r²SCAN": 0.66, "r²SCAN+rVV10": 0.46, "RPBE": 1.44}, {"member": "H₂", "HSE06": 2.06, "HISS": 2.14, "r²SCAN": 1.99, "r²SCAN+rVV10": 1.87, "RPBE": 2.39}, {"member": "H₂O", "note": "In r²SCAN another route's end, with the products placed otherwise, lies 0.42 eV under this one's, so the barrier from there is that much higher.", "HSE06": 1.5, "HISS": 1.52, "r²SCAN": 1.2, "r²SCAN+rVV10": 0.93, "RPBE": 2.11}, {"member": "NH₃", "note": "In HSE06 and r²SCAN the program warned that an end may lie above its minimum, which would make the barrier from it too low. In HSE06 the path dips at least 0.06 eV under its start on that side of the top, so the barrier from that dip is higher.", "HSE06": 2.07, "HISS": 2.05, "r²SCAN": 1.89, "r²SCAN+rVV10": 1.56, "RPBE": 2.91}], "agreement": {"margin": 0.05, "all methods": {"on_each_member's_sign": {"agree": 4, "disagree": 0}, "on_each_pair's_order": {"agree": 5, "disagree": 1}}, "HISS against HSE06": {"on_each_member's_sign": {"agree": 4, "disagree": 0}, "on_each_pair's_order": {"agree": 5, "disagree": 0, "too_close_to_tell": 1}, "mean_difference": 0.005, "mean_absolute_difference_as_percent_of_the_mean_size": 2.7, "mean_absolute_difference_in_changes_between_members_as_percent_of_their_mean_size": 12.1}, "r²SCAN against HSE06": {"on_each_member's_sign": {"agree": 4, "disagree": 0}, "on_each_pair's_order": {"agree": 5, "disagree": 0, "too_close_to_tell": 1}, "mean_difference": -0.22, "mean_absolute_difference_as_percent_of_the_mean_size": 13.3, "mean_absolute_difference_in_changes_between_members_as_percent_of_their_mean_size": 23.7}, "r²SCAN+rVV10 against HSE06": {"on_each_member's_sign": {"agree": 4, "disagree": 0}, "on_each_pair's_order": {"agree": 5, "disagree": 0, "too_close_to_tell": 1}, "mean_difference": -0.45, "mean_absolute_difference_as_percent_of_the_mean_size": 27.2, "mean_absolute_difference_in_changes_between_members_as_percent_of_their_mean_size": 30.5}, "RPBE against HSE06": {"on_each_member's_sign": {"agree": 4, "disagree": 0}, "on_each_pair's_order": {"agree": 5, "disagree": 0, "too_close_to_tell": 1}, "mean_difference": 0.558, "mean_absolute_difference_as_percent_of_the_mean_size": 33.7, "mean_absolute_difference_in_changes_between_members_as_percent_of_their_mean_size": 44.5}}}]}